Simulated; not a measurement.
{"formula": "CdZn4Te4Se", "space_group": "Imm2", "property": "self-trapping of a carrier as a small polaron", "of": {"carrier": "hole"}, "method": {"name": "r²SCAN+rVV10 supercell at one k-point, searched from several distortions in PBEsol, with the carrier's self-interaction avoided by taking its energy from an orbital of the distorted, neutral cell and its forces from a run with a twentieth of it", "program": "VASP 6.6.1, with our DFT code for the permittivities", "known_error": "In 34 cases in oxides and halides, of which only three were free holes, it agreed with measurement on whether a carrier traps itself."}, "notes": ["Only a few of the crystal's bonds and sites were distorted, so a trap elsewhere isn't ruled out.", "The values leave out spin–orbit coupling.", "The remaining notes are on the crystal's structure and ground state.", "The gap in r²SCAN+rVV10 is typically 20 to 30% too narrow, by our tests.", "With spin–orbit coupling a gap in r²SCAN+rVV10 is usually too narrow, so it needn't be nearer the real one than the gap without."], "caution": "Some of these results are doubtful; see the notes after them.", "values": {"trapping_energy_eV": 0.0}, "structure": {"cell": {"a": 4.304, "b": 21.417, "c": 6.097}, "sites": [["Cd", "2a", 0, 0, 0], ["Zn", "4d", 0, 0.2029, 0.0334], ["Zn", "4d", 0, 0.4032, 0.0313], ["Te", "4d", 0, 0.1029, 0.2845], ["Te", "4d", 0, 0.3027, 0.2844], ["Se", "2b", 0, 0.5, 0.2459]], "relaxed_in": "r²SCAN+rVV10", "starting_structure": "a calculated one, made by putting other elements into a structure from the Materials Project or the Crystallography Open Database and relaxing it with the learned potential PET-OMat"}, "ground_state": {"method": "r²SCAN+rVV10", "program": "our DFT code", "energy_above_hull_meV_per_atom": 13, "magnetic_order": "none"}, "notes_on_the_results": {"notes": ["The supercell has 50 atoms, and its images lie 10.5 Å apart. In that cell, at one mean-value k-point, away from Γ, VASP relaxed five starting distortions with PBEsol, in which none bound the hole, and then the likeliest of them with r²SCAN+rVV10. In r²SCAN+rVV10, at that k-point, the undistorted cell's highest filled orbital is 64% on Te, 18% on Zn and 15% on Se, counting only what lies within spheres about the atoms.", "No self-trapped hole was found. From the likeliest starting structure it spread too far to count as localised in both functionals, even when the forces that it exerts on the atoms were artificially increased. So the trapping energy is given as 0. A large polaron, wider than the cell, isn't ruled out.", "A starting distortion around a single atom was calculated for Te and Se, and for no other element. The valence-band top is mixed with Zn's 3d levels, which r²SCAN+rVV10 puts too high. That favours a free hole, so a hole that would trap itself may have been missed."]}, "run_times": {"this_property": ["Our DFT code, r²SCAN single point, 2 runs (10 atoms): 8 s (36 k-points) and 19 s (200 k-points) on 4 vCPUs (AMD EPYC 9R45).", "Our DFT code, r²SCAN single point with band energies, 2 runs (10 atoms, 36 k-points): 14 s (bands at 4 k-points) and 42 s (bands at 60 k-points) on 4 vCPUs (Intel Xeon).", "Our DFT code, r²SCAN DFPT Γ-point phonons, permittivity and Born charges with their ground state (10 atoms, 64 k-points, 432-point k-mesh for the density and further k-points of its own for the field's response): 2.0 min on 16 vCPUs (AMD EPYC)."]}}